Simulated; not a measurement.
{"formula": "HfMo2Ga2", "space_group": "P4/mbm", "property": "plasma frequency and Fermi velocity", "method": {"name": "r²SCAN", "program": "The DFT code and BoltzTraP2 26.3.1", "known_error": "In our tests on 28 metals, its plasma frequencies missed the measured ones by 13% in the median and were mostly too high, most of all in the magnets Fe and FeSn, at 1.7 and 2.6 times the measured."}, "notes": ["BoltzTraP2 interpolated the bands from 2090 irreducible k-points. The sums over the Fermi surface are at 300 K, without spin–orbit coupling. The plasma frequency is Drude's, unscreened. All electrons are taken to have one mean free path λ, which isn't calculated. Correlations that make electrons heavier are left out."], "values": {"plasma_frequency_eV": 2.17, "rms_fermi_velocity_1e5_m_per_s": 2.75, "resistivity_times_mean_free_path_1e-16_ohm_m2": 31.2, "lowest_plasma_frequency_eV": 2.01, "highest_plasma_frequency_eV": 2.44, "resistivity_times_mean_free_path_along_best_axis_1e-16_ohm_m2": 21.3, "resistivity_times_mean_free_path_along_worst_axis_1e-16_ohm_m2": 40.8}, "structure": {"cell": {"a": 6.878, "c": 3.419}, "sites": [["Hf", "2a", 0, 0, 0], ["Mo", "4h", 0.1741, 0.6741, 0.5], ["Ga", "4g", 0.375, 0.875, 0]], "relaxed_in": "r²SCAN", "starting_structure": "a calculated one from the Alexandria database"}, "ground_state": {"method": "r²SCAN", "program": "dft", "energy_above_hull_meV_per_atom": 90, "magnetic_order": "none"}, "notes_on_the_results": {"notes": ["The plasma frequency is 2.01 eV in the ab plane and 2.44 along c, with a root mean square of 2.17. On their own k-mesh, these sums have 0.39 states per eV and atom at the Fermi level.", "The resistivity times λ is 40.8 × 10⁻¹⁶ Ω m² in the ab plane and 21.3 along c, with a harmonic mean of 31.2."]}, "run_times": {"this_property": ["r²SCAN single point with band energies (10 atoms, 256 k-points, bands at 60 k-points): 31 s on 4 vCPUs (Intel Xeon).", "r²SCAN single point with band energies, 9 runs (10 atoms, 256 k-points): from 16 s (bands at 320 k-points) to 49 s (bands at 1,045 k-points) on 16 vCPUs (Intel Xeon), summing to 4.0 min.", "BoltzTraP2, band interpolation and Boltzmann transport, 5 runs (10 atoms, 8 bands): from 2 s (60 irreducible k-points) to 28 s (2,090 irreducible k-points) on 4 vCPUs (Intel Xeon), summing to 43 s.", "Together these used 68 vCPU-minutes."]}}